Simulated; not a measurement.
{"series": "Rh(acac)(cod)* + O* → Rh(CH3C(O)CHC(CH2)O)(cod)* + OH* (acac is acetylacetonate, C5H7O2) (cod is 1,5-cyclooctadiene, C8H12) on Rh(111)", "what_changes": "the layer that covers the face", "about": "These values are gathered from the members' own records, and the series may have further members that aren't given here. A pair of members is compared in the methods that have both. The methods disagree on it if two put it in opposite orders, each by more than any stated margin, and it's otherwise too close to tell if one is within that margin. Signs are counted likewise. A percentage is null where the mean size is within the margin. Agreement between methods doesn't show that they're right.", "quantities": [{"quantity": "the top above the reactants, in eV", "methods_and_checks": ["Plane-wave PAW DFT. rev-vdW-DF2 made the structures and vibrations, from starts that learned potentials proposed, and r²SCAN+rVV10, optB88-vdW and RPBE are single points on those structures. optB88-vdW is close kin to rev-vdW-DF2, so their agreement shows little. RPBE has no dispersion, so it binds large fragments too weakly, to the slab and to each other. A star marks what is adsorbed. Energies are electronic, with no zero-point energy unless they say so. PET-MAD ran with D3 dispersion. A covered cell keeps its whole layer, and no barrier to getting through that is counted. Against 15 barriers of small molecules on Ru, Rh, Ir and NiAl, derived from measurements (three are those of functionals that match molecular beams, one of them RPBE), the mean absolute error was 0.41 eV (46% of the mean size) in rev-vdW-DF2, 0.50 (55%) in r²SCAN+rVV10, 0.35 (39%) in optB88-vdW and 0.16 (18%) in RPBE. On average rev-vdW-DF2 put the 7 from the gas 0.56 eV (77%) too low, the 5 splittings on the surface 0.29 eV (31%) too low and the 3 recombinations 0.28 eV (22%) too high. In rev-vdW-DF2, 29 differences between them of over 0.2 eV (0.87 on average) were 58% off, and 86% had the right sign. So rev-vdW-DF2 missed our pass mark (0.2 eV and 25%, with differences under 50% off and 85% right in sign). RPBE met it. Trends between faces are barely tested. No measured case had a halogen, a precursor or a large ligand, or was on Mo or a silicide. That check is of clean faces. Among spectators only two values were checked, water's binding among O on Ru and CO's barrier to burning among O on Rh (with 0.44 of a layer, against the measured 0.5), and the mean absolute error was 0.18 eV (20% of the mean size) in rev-vdW-DF2, 0.33 (37%) in r²SCAN+rVV10, 0.18 (21%) in optB88-vdW and 0.27 (30%) in RPBE. These are too few for a pass."], "members": [{"member": "none", "rev-vdW-DF2": 1.04, "r²SCAN+rVV10": 1.08, "optB88-vdW": 1.05, "RPBE": 1.06}, {"member": "O*, 8 in the cell, or 5.1 a nm²", "rev-vdW-DF2": 0.75, "r²SCAN+rVV10": 0.75, "optB88-vdW": 0.73, "RPBE": 0.72}, {"member": "O*, 12 in the cell, or 7.6 a nm²", "note": "Its own record lists doubts. ", "rev-vdW-DF2": 1.34, "r²SCAN+rVV10": 1.4, "optB88-vdW": 1.42, "RPBE": 1.81}], "agreement": {"margin": 0.05, "all methods but RPBE": {"on_each_member's_sign": {"agree": 3, "disagree": 0}, "on_each_pair's_order": {"agree": 3, "disagree": 0}}, "all methods": {"on_each_member's_sign": {"agree": 3, "disagree": 0}, "on_each_pair's_order": {"agree": 3, "disagree": 0}}, "r²SCAN+rVV10 against rev-vdW-DF2": {"on_each_member's_sign": {"agree": 3, "disagree": 0}, "on_each_pair's_order": {"agree": 3, "disagree": 0}, "mean_difference": 0.0333, "mean_absolute_difference_as_percent_of_the_mean_size": 3.2, "mean_absolute_difference_in_changes_between_members_as_percent_of_their_mean_size": 10.2}, "optB88-vdW against rev-vdW-DF2": {"on_each_member's_sign": {"agree": 3, "disagree": 0}, "on_each_pair's_order": {"agree": 3, "disagree": 0}, "mean_difference": 0.0233, "mean_absolute_difference_as_percent_of_the_mean_size": 3.5, "mean_absolute_difference_in_changes_between_members_as_percent_of_their_mean_size": 16.9}, "RPBE against rev-vdW-DF2": {"on_each_member's_sign": {"agree": 3, "disagree": 0}, "on_each_pair's_order": {"agree": 3, "disagree": 0}, "mean_difference": 0.153, "mean_absolute_difference_as_percent_of_the_mean_size": 16.6, "mean_absolute_difference_in_changes_between_members_as_percent_of_their_mean_size": 84.7}}}]}